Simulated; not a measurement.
{"formula": "AgSbOSe", "space_group": "P4/nmm", "property": "orbital make-up of the electronic states", "method": {"name": "r²SCAN, with Löwdin's projections of the states", "program": "our DFT code", "known_error": "In our tests on 61 crystals, our DFT code and VASP agreed within 0.05 eV on a centre and 1 point on a share nine times in ten, but another choice of orbitals often changes a share by 10 to 60% of itself, and typically moves a centre by 0.1 eV, or by 0.3 for an early metal's d and 0.7 for a metal's p."}, "notes": ["Our DFT code projects the states on free atoms' orbitals, made orthogonal by Löwdin's method, and our own script averages over energy, so counts and shares are approximate.", "A shell's centre is the mean energy of the middle 80% of its filled states, over all its element's atoms, and its marks are the means around their 10% and 90% points. Its count includes its share of the bonds, so a formally empty shell has one too.", "What a shell has below the lowest energy that is counted, as in the 2s bands of N, O and F, is left out, so its count can be short.", "Energies are from the valence-band top, and states are counted down to −12 eV, or −17 for Sb 5s. A shell may have gaps between its marks, so its centre is a mean and needn't be a level. Weight in a distant band can pull a mark far out, and the centre too.", "The shares of the highest filled and the lowest empty state are means over any states that are degenerate with them. Those within 0.3 eV can differ, since a flatter band nearby can outweigh that state.", "The rest of the states lies in shells that aren't named, such as most elements' outer s, or in no orbital, as between the atoms. Most metals' empty p shells aren't projected on, so their neighbours' counts and shares take in part of that weight.", "These states are calculated without spin–orbit coupling, which would split Sb 5p and Se 4p.", "The remaining notes are on the crystal's structure and ground state.", "r²SCAN puts Cu's and Ag's filled d levels too high, so such a compound's gap is typically 0.6 to 1.1 eV too narrow, and can close."], "values": {"filled_shells": {"Ag 4d": {"electrons_per_atom": 9.8, "centre_eV": -4.2, "lower_mark_eV": -5.5, "upper_mark_eV": -2.4}, "Sb 5s": {"electrons_per_atom": 1.8, "centre_eV": -8.12, "lower_mark_eV": -10.7, "upper_mark_eV": -1.6}, "Sb 5p": {"electrons_per_atom": 1.6, "centre_eV": -4.93, "lower_mark_eV": -7.0, "upper_mark_eV": -1.7}, "O 2p": {"electrons_per_atom": 4.9, "centre_eV": -5.05, "lower_mark_eV": -8.6, "upper_mark_eV": -2.5}, "Se 4p": {"electrons_per_atom": 4.8, "centre_eV": -2.61, "lower_mark_eV": -5.7, "upper_mark_eV": -0.7}}, "shares_within_0.3_eV_of_the_valence_band_top_percent": {"Se 4p": 62, "Ag 4d": 12, "Sb 5s": 11, "O 2p": 8, "Sb 5p": 4, "the rest": 3}, "shares_within_0.3_eV_of_the_conduction_band_bottom_percent": {"Sb 5p": 55, "Se 4p": 11, "Sb 5s": 6, "O 2p": 3, "Ag 4d": 1, "the rest": 25}, "shares_of_the_highest_filled_state_percent": {"Se 4p": 65, "Ag 4d": 12, "Sb 5s": 10, "O 2p": 8, "Sb 5p": 3, "the rest": 2}, "shares_of_the_lowest_empty_state_percent": {"Sb 5p": 53, "Sb 5s": 9, "Se 4p": 6, "O 2p": 3, "Ag 4d": 1, "the rest": 28}}, "structure": {"origin_choice": 2, "cell": {"a": 3.901, "c": 9.513}, "sites": [["Ag", "2a", 0.75, 0.25, 0], ["Sb", "2c", 0.25, 0.25, 0.3752], ["O", "2b", 0.75, 0.25, 0.5], ["Se", "2c", 0.25, 0.25, 0.7923]], "relaxed_in": "r²SCAN", "starting_structure": "a calculated one from the Open Quantum Materials Database"}, "ground_state": {"method": "r²SCAN", "program": "our DFT code", "energy_above_hull_meV_per_atom": 121, "magnetic_order": "none"}, "run_times": {"this_property": ["Our DFT code, r²SCAN single point with density of states (8 atoms, 192 k-points, 1,176-point k-mesh for the density of states): 16 s on 16 vCPUs (Intel Xeon)."]}}